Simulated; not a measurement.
{"formula": "AuSb2H4F16", "space_group": "P-1", "property": "refractive index and optical absorption", "method": {"name": "r²SCAN+rVV10 by independent particles, moved to HSE06's gap, without excitons, local fields, phonons or spin–orbit coupling", "program": "dft", "known_error": "We have no test on magnets, and in our tests on 54 other crystals with direct gaps over 1.2 eV, it missed the refractive index measured below the gap by 3% on average."}, "notes": ["In a magnet one shift for all transitions is crude, and those within an ion's own shell, which colour many such crystals, are missing. If p, d or f levels of Au and Sb form a band edge, spin–orbit coupling mixes them, which can brighten a weak or forbidden transition, though not one that parity forbids, and can shrink the spread between polarisations.", "Spin–orbit coupling, which is left out, narrows the band gap by an estimated 0.13 eV, and may move the onsets by as much.", "The onsets share the error of HSE06's gap. We have no test on such magnets, and in our tests on 44 magnetic insulators of 3d metals HSE06 missed the measured gap by 0.7 eV on average.", "Coordinates of k are in the reciprocal axes of the conventional cell.", "The remaining notes are on the crystal's structure and ground state.", "Without a U, the gap in r²SCAN+rVV10 of a compound with moments on an open d shell can be several times too narrow.", "With spin–orbit coupling a gap in r²SCAN+rVV10 is usually too narrow, so it needn't be nearer the real one than the gap without.", "r²SCAN+rVV10 can choose the wrong magnetic order, or give one to a crystal that really has none."], "caution": "The crystal's structure or ground state is in some doubt; see the notes after the results.", "structure": {"cell": {"a": 5.509, "b": 5.492, "c": 9.115, "alpha": 90.09, "beta": 84.5, "gamma": 87.93}, "sites": [["Au", "1a", 0, 0, 0], ["Sb", "2i", 0.4249, 0.2932, 0.7383], ["H", "2i", 0.0871, 0.2545, 0.462], ["H", "2i", 0.123, 0.2276, 0.2457], ["F", "2i", 0.0043, 0.7224, 0.6227], ["F", "2i", 0.1767, 0.233, 0.6109], ["F", "2i", 0.208, 0.1891, 0.1451], ["F", "2i", 0.1818, 0.4561, 0.8652], ["F", "2i", 0.3093, -0.0075, 0.8385], ["F", "2i", 0.3492, 0.6878, 0.1202], ["F", "2i", 0.3535, 0.9015, 0.3828], ["F", "2i", 0.4783, 0.4186, 0.3554]], "relaxed_in": "r²SCAN+rVV10", "starting_structure": "a measured one from the Crystallography Open Database"}, "values": {"refractive_index_at_long_wavelengths": 1.48, "electronic_permittivity": 2.2, "refractive_index_at_589_nm": 1.49, "refractive_index_at_589_nm_by_polarisation": {"at 18° from b": 1.46, "at 24° from a": 1.5, "at 28° from c": 1.52}, "birefringence_at_long_wavelengths": 0.062, "birefringence_at_589_nm": 0.067, "abbe_number": 64, "onset_of_direct_absorption_at_1_per_μm_eV": 5.25, "onset_above_band_gap_eV": 2.06, "onset_of_direct_absorption_at_10_per_μm_eV": 6.74, "direct_absorption_at_589_nm_per_μm": 0, "efficiency_of_an_ideal_solar_cell_0.5_μm_thick_by_direct_absorption_percent": 0.0}, "ground_state": {"method": "r²SCAN+rVV10", "program": "dft", "energy_above_hull_meV_per_atom": 0, "magnetic_order": "ferromagnetic", "kind_of_order_is_decided_in_this_method": false}, "notes_on_the_results": {"notes": ["Every transition is moved up by 1.69 eV, which makes the least direct gap 3.88 eV, as in HSE06. The band gap in HSE06 is 3.20 eV, and without a phonon or the flip of a spin nothing is absorbed between the two.", "The transition across r²SCAN+rVV10's least direct gap, at the zone-boundary point k = (0.5, 0, 0.5), is forbidden or nearly so: its Kane energy 2|p|²/m is under 0.01 eV. No transition at that point up to 3.0 eV higher has a mean Kane energy of 1 eV.", "Direct absorption that is under 1 per μm, but can still matter in a thick piece, begins at the least direct gap of 3.88 eV.", "Some polarisation reaches 1 per μm at 5.18 eV, and at 6.36 eV all of them do, a spread of 1.18 eV. The first polarisation lies at 27° from c and the last at 28° from b, 85° apart. In between, the strongest absorption falls back to 1.0 per μm, at 5.62 eV.", "Up to 11 eV, the mean ε₂, smoothed by 0.1 eV, has peaks of 0.77 at 7.3 eV and 1.2 at 9.1 eV.", "Sunlight (AM1.5G) offers 1.1 mA/cm² above the band gap of 3.20 eV, of which a film 500 nm thick on a mirror, with no reflection at its front, absorbs 0.0 by direct transitions. With only the radiative loss of a perfect absorber with that gap, a film's efficiency would be 0.0%.", "The remaining notes are on the crystal's structure and ground state.", "Its volume ends 8% smaller and its cell's b ends 6% shorter than in the measured structure from which it began. The calculation leaves out thermal and zero-point expansion.", "The magnetic order is undecided, since the lowest states are too close to rank with confidence.", "The gap depends on the order: in r²SCAN+rVV10 and on the same k-points, another state, with opposed spins and no net moment, has a gap that is 0.08 eV wider."]}, "run_times": {"this_property": ["HSE06 single point with band energies (23 atoms, 32 k-points, bands at 4 k-points, spin-polarised): 51 s on 16 vCPUs (AMD EPYC).", "r²SCAN+rVV10 single point with independent-particle optics (23 atoms, 144 k-points, 146 bands, k·p interpolation between the k-points, spin-polarised): 64 s on 16 vCPUs (AMD EPYC).", "r²SCAN+rVV10 single point with independent-particle optics (23 atoms, 144 k-points, 1 k-point for the optics, 32 empty bands, spin-polarised): 68 s on 16 vCPUs (AMD EPYC).", "Together these used 49 vCPU-minutes."]}}